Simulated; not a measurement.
{"property": "capture of carriers at a defect's level", "host": "monoclinic HfO₂", "formula": "HfO2", "space_group": "P2_1/c", "defect": "Zr on a site of Hf next to an interstitial N", "symbol": "Zr_Hf–N_i", "level": "(+2/+1)", "series": ["Capture at the levels of Zr_Hf–N_i in monoclinic HfO₂", "Capture at the (+2/+1) level of Zr_Hf in monoclinic HfO₂, alone and with a neighbouring defect", "Capture at the (+2/+1) level of N_i in monoclinic HfO₂, alone and with a neighbouring defect"], "method": "Every value is calculated by DFT, and not measured, in our plane-wave PAW DFT code. Each is under its method's name: the screened hybrid HSE06; DD-r²SCAN, which is r²SCAN with a share of 1/ε∞ = 0.22 of unscreened exact exchange; the middle-range hybrid HISS; or plain r²SCAN, whose gap is too narrow. The cell has 144 sites, on r²SCAN's lattice, with one mean-value k-point and smooth cutoffs centred on 510 eV (HSE06 and HISS) and 540 eV (DD-r²SCAN and r²SCAN). Each charge's start came from a search of many sites, shapes and spins in r²SCAN and HSE06, on an earlier build. HSE06 relaxed those starts. To find two states that a downhill path joins, one charge's structure is then given the other charge and relaxed. Each method relaxed both states at those spins, and followed each along the line through the minima, with closed shells kept unpolarised. Lower electronic states were searched for at both minima's structures, and not at the other points. The points take a looser SCF tolerance than the default, which moved a test's energy by under 0.2 meV. Where the carrier leaves its orbital on the defect, the difference of the two curves is extended as a straight line. Levels have Kumagai and Oba's correction (Phys. Rev. B 89, 195205), and count from that method's own band edges. The ions beyond the cell are added, as a second vibration that a point charge displaces, to the relaxation energies, Huang–Rhys factors, light, barriers and cross-sections. Cross-sections follow Alkauskas, Yan and Van de Walle (Phys. Rev. B 90, 075202), on each method's anharmonic curves. All take HSE06's electron–phonon coupling with the bands within 26 meV of the edge, uncorrected for the cell's charge, and a point charge's Sommerfeld factor at HSE06's harmonic mean mass. That analysis is by our own code. There is no spin–orbit coupling, dispersion term, vibrational entropy or narrowing of the gap by vibrations.", "lab_check": {"result": "This kind missed most of the marks that were set before it was compared with measurements. Only its levels passed. The figures are HSE06's, mostly for Si, Ge and GaN, and no gate oxide or silicon nitride was checked.", "levels": "Passed in HSE06 and DD-r²SCAN, and missed in the other two. 55 of 57 were found, and missed by 0.13 eV on average (10% of the gap), and by up to 0.67. DD-r²SCAN's missed by 0.13, HISS's by 0.18 and r²SCAN's by 0.28. Differences within a host missed by 0.14 eV, which is 90% of their mean size, though those over 0.2 eV had the right sign in 93% of pairs. The only three in oxides (Ga₂O₃ and ZnO) were all about 0.4 eV too shallow (34 to 71% of their depth). HSE06's gaps of GaN and AlN are 8% too narrow, and the other hybrids' 5 to 16% too wide. Oxides' gaps may be further off.", "relaxation_energies": "Missed. 20 were too large by 0.17 eV on average (53% of the measured mean), as an offset and not a factor, and the other hybrids' were larger still. In GaN about 0.07 eV of that comes from how the measured ones are defined. Changes within a host were good to 28%, and those over 0.1 eV had the right sign in 96% of pairs. Ten phonon energies were 37% too low, largely as they leave out the ions beyond the cell.", "light": "Missed. All 16 energies were too low, by 0.45 eV on average (17%; DD-r²SCAN's missed by 12% and HISS's by 11%) and by up to 1.3 in ZnO, though changes over 0.2 eV within a host all had the right sign. Ten widths in GaN were within 11% on average, but their order was unreliable.", "cross_sections": "Missed badly. 30 of 44 got a value. The 16 that release under three times their relaxation energy were off by a median factor of 10, and by up to 10⁵. The other 14 were off by a median factor of about 6,000, and by up to 10¹⁰ or more, nearly all too low, as were all 7 at attractive centres.", "barriers": "Missed. The cross-sections' own had a value for only 11, which missed by 0.02 eV on average, or as much as their size. Of the 16 classical barriers on the curves, 8 were under 0.1 eV, and the rest were 0.12 to 2.3 eV. So a high barrier or a small cross-section here doesn't show that the real capture is slow."}, "known_error": "A random sample, of 69 levels of 25 defects, was repeated in HSE06 in a cell about twice as large, at one k-point. In gaps over 2 eV the levels moved by 0.3% of the gap on average, the relaxation energies by 1.5% of their mean and the barriers by 5% of theirs. In narrower gaps those were 1.3%, 7% and 27%, the last mostly in a few cases. Cross-sections typically moved under twofold, but at worst by over 10⁵ (in Ge). By the later, fuller set of those repeats, about one in nine distances between the minima, and one in seven Huang–Rhys factors, moved by 10% or more. Searching 26 crossings in all coordinates changed their barriers by about 20% of their mean, and lowered 5 by over 0.1 eV. In a small cell, VASP's HSE06 repeated 172 sums of the two relaxation energies to 0.3% of their mean in the wider gaps, and to 0.5% in the narrower. In one more it ended in another electronic state, and was 55% higher. A barrier that rests on an extended curve is rough. Searching 61 defects again, with three times the random moves, found a lower state at 7 of their 183 stable charges (4%).", "definitions": "Q is the mass-weighted distance along the straight line from the higher charge's minimum (x = 0) to the lower's (x = 1). A charge's relaxation energy is its energy at the other's structure above its own minimum. Its phonon energy is from the cell's curvature along Q about that minimum, and its Huang–Rhys factor counts the phonons in its relaxation. A barrier on the curves is the least classical energy at which the two states meet, with the carrier at its band's edge. Tunnelling or a crossing off the line can make a real activation energy far lower, and a repulsive centre's field adds to it. Marcus's is (released − λ)²/4λ, for the mean relaxation energy λ, where the two are within twofold. A capture is inverted if it releases more than the final charge's relaxation energy. Light's energies are vertical ones, between the level and that band's edge. They're given where they lie in the gap and both charges keep the carrier on the defect, and don't show that it glows. A width is at half height, for a Gaussian. It takes one vibration along the line for all those in the cell, and so is narrower than they would give wherever soft and stiff ones both take part. A cross-section is for direct capture by many phonons alone, into one final structure, and is the coefficient over √(3kT/m), with the density-of-states mass. It leaves out capture through excited or hydrogen-like states, other vibrations, Auger capture and light, so a real one can be far larger. The carrier is taken to be in its band, though many oxides trap holes by themselves. A host's atom between the sites, with an empty site beside it, has sometimes just swung aside by about 1 Å, with its bonds whole. A small v is a vacancy.", "notes_with_values_in_HSE06_unless_they_name_another_method": ["In this host HSE06 traps a hole with no defect, about 0.11 eV from its band's edge. So a defect binds one only by as much as its level is deeper than that.", "Some of these results are doubtful; see the notes after them."], "band_gap_eV": {"HSE06": 5.72, "DD-r²SCAN": 6.58, "HISS": 6.58, "r²SCAN": 4.59}, "level_above_valence_band_eV": {"HSE06": 2.01, "DD-r²SCAN": 2.49, "HISS": 2.63, "r²SCAN": 1.17}, "distance_between_the_minima_u½Å": {"HSE06": 3.51, "DD-r²SCAN": 3.5, "HISS": 3.53, "r²SCAN": 3.43}, "longest_move_of_an_atom_Å": {"HSE06": 0.43, "DD-r²SCAN": 0.43, "HISS": 0.43, "r²SCAN": 0.43}, "part_of_each_relaxation_energy_from_ions_beyond_the_cell_eV": 0.28, "states": [{"charge": 2, "net_spin_μB": 1, "structure_in_HSE06": "One N lies between the sites, with 2 O at 1.34 to 1.35 Å, 1 Zr at 2.40 Å and 3 Hf at 2.59 to 2.93 Å. One Zr lies on a 7-fold site of Hf, with 7 O at 2.06 to 2.29 Å and 1 N at 2.40 Å. Those two atoms are 2.40 Å apart.", "relaxation_is_a_rough_one_from_an_extended_curve_in": "r²SCAN", "relaxation_energy_eV": {"HSE06": 1.8, "DD-r²SCAN": 1.91, "HISS": 2.0, "r²SCAN": 1.66}, "phonon_energy_meV": {"HSE06": 31, "DD-r²SCAN": 32, "HISS": 32, "r²SCAN": 30}, "Huang_Rhys_factor": {"HSE06": 53.0, "DD-r²SCAN": 55.0, "HISS": 56.0, "r²SCAN": 50.0}}, {"charge": 1, "net_spin_μB": 0, "structure_in_HSE06": "One N lies between the sites, with 2 O at 1.44 to 1.48 Å, 1 Hf at 2.15 Å and 1 Zr at 2.45 Å. One Zr lies on a 7-fold site of Hf, with 7 O at 2.05 to 2.32 Å and 1 N at 2.45 Å. Those two atoms are 2.45 Å apart.", "relaxation_energy_eV": {"HSE06": 2.07, "DD-r²SCAN": 2.12, "HISS": 2.13, "r²SCAN": 2.0}, "phonon_energy_meV": {"HSE06": 49, "DD-r²SCAN": 50, "HISS": 51, "r²SCAN": 48}, "Huang_Rhys_factor": {"HSE06": 40.0, "DD-r²SCAN": 40.0, "HISS": 40.0, "r²SCAN": 40.0}}], "electron_capture": {"reaction": "Zr_Hf–N_i(+2) + e⁻ → Zr_Hf–N_i(+1)", "centre": "attractive", "energy_released_eV": {"HSE06": 3.71, "DD-r²SCAN": 4.09, "HISS": 3.94, "r²SCAN": 3.41}, "barrier_on_the_curves_eV": {"HSE06": "not found, as the level stops moving", "DD-r²SCAN": "not found, as the level stops moving", "HISS": "not found, as the level stops moving", "r²SCAN": "not found, as the level stops moving"}, "Marcus's_barrier_eV": {"HSE06": 0.41, "DD-r²SCAN": 0.54, "HISS": 0.43, "r²SCAN": 0.34}, "emitted_light_eV": {"HSE06": 1.65, "DD-r²SCAN": 1.97, "HISS": 1.81, "r²SCAN": 1.41}, "its_width_at_0_K_eV": {"HSE06": 0.46, "DD-r²SCAN": 0.47, "HISS": 0.46, "r²SCAN": 0.48}, "absorbed_light_that_frees_the_carrier_eV": {"HSE06": 5.52, "DD-r²SCAN": 6.0, "HISS": 5.94}, "no_cross_section": "The curves give none."}, "hole_capture": {"reaction": "Zr_Hf–N_i(+1) + h⁺ → Zr_Hf–N_i(+2)", "centre": "repulsive", "energy_released_eV": {"HSE06": 2.01, "DD-r²SCAN": 2.49, "HISS": 2.63, "r²SCAN": 1.17}, "barrier_rests_on_an_extended_curve_in": "HSE06 and r²SCAN", "barrier_on_the_curves_eV": {"HSE06": 0.01, "DD-r²SCAN": 0.08, "HISS": 0.08, "r²SCAN": 0.05}, "Marcus's_barrier_eV": {"HSE06": 0.0, "DD-r²SCAN": 0.03, "HISS": 0.04, "r²SCAN": 0.06}, "emitted_light_eV": {"HSE06": 0.2, "DD-r²SCAN": 0.58, "HISS": 0.64}, "absorbed_light_that_frees_the_carrier_eV": {"HSE06": 4.07, "DD-r²SCAN": 4.61, "HISS": 4.76, "r²SCAN": 3.18}, "direct_multiphonon_cross_section_at_300_K_cm²": {"HSE06": 8.1e-17, "DD-r²SCAN": 1.7e-17, "HISS": 1.4e-17, "r²SCAN": 1.9e-17}, "its_range_among_the_hybrids_in_decades": 0.8, "in_HSE06": {"coupling_eV_per_u½Å": 0.041, "coupling_taken_at": "Zr_Hf–N_i(+2)", "Sommerfeld_factor_at_300_K": 0.0014, "coefficient_at_300_K_cm³_per_s": 5.4e-10, "cross_section_cm²": {"150 K": 1.2e-17, "450 K": 1.9e-16}, "its_activation_energy_near_300_K_eV": 0.06}}, "agreement_between_methods": {"the_level_lies": {"in the gap's lower half": "HSE06, DD-r²SCAN, HISS and r²SCAN"}, "the_electron's_capture_is": {"inverted": "HSE06, DD-r²SCAN, HISS and r²SCAN"}, "the_hole's_capture_is": {"inverted": "HSE06, DD-r²SCAN and HISS", "not inverted": "r²SCAN"}, "range_of_λ_among_the_hybrids_as_percent_of_its_mean": 6}, "atoms_in_HSE06": {"orbital_that_takes_the_carrier": "By Löwdin's projections at x = 0.5 and one k-point, which can make like atoms differ, it has 55% on N1 (mostly p), 12% on O1 (mostly p), 11% on O2 (mostly p) and 7% on Hf1 (mostly d), and 1% on the half of the atoms that is furthest from the defect.", "bonds_and_near_distances_that_change_most_Å_from_+2_to_+1": ["Hf1–N1 2.586 → 2.148", "Hf4–N1 3.248 → 2.977", "Hf3–N1 2.932 → 3.120", "Hf5–O1 2.436 → 2.288", "O1–N1 1.342 → 1.476", "Hf2–N1 2.905 → 3.037"], "columns": "atom | place at x = 0, in Å from the defect's middle | move to x = 1, in Å | moments at x = 0 and 1, in μB | Bader charges likewise", "nearest_atoms": ["N1 | 0.62 0.20 -1.01 | 0.40 -0.01 0.15 | 0.58 0.00 | 0.22 -0.17", "Zr1 | -0.62 -0.20 1.01 | 0.06 0.02 -0.04 | 0.00 0.00 | 2.74 2.73", "O1 | 0.94 -0.67 -1.98 | -0.11 0.04 -0.09 | 0.15 0.00 | -0.87 -0.99", "O2 | 1.26 1.36 -1.25 | 0.00 0.17 -0.05 | 0.13 0.00 | -0.89 -0.95", "O3 | 1.06 0.94 1.38 | -0.03 0.08 0.06 | 0.01 0.00 | -1.34 -1.33", "O4 | 0.44 -1.87 0.41 | 0.00 -0.01 -0.01 | 0.01 0.00 | -1.34 -1.33", "O5 | 0.08 -0.84 2.93 | 0.02 0.00 -0.02 | 0.00 0.00 | -1.35 -1.35", "O6 | -1.41 1.34 -0.35 | 0.03 -0.02 -0.03 | 0.02 0.00 | -1.38 -1.39", "O7 | -2.24 -1.32 2.02 | 0.02 0.01 -0.02 | 0.00 0.00 | -1.40 -1.41", "O8 | -1.81 -1.25 -0.60 | 0.01 0.01 -0.02 | 0.00 0.00 | -1.40 -1.40", "O9 | -1.76 1.34 2.26 | 0.01 0.01 -0.01 | 0.00 0.00 | -1.40 -1.40", "Hf1 | 2.97 0.20 -2.09 | -0.14 -0.05 0.08 | 0.01 0.00 | 2.74 2.70", "O10 | -0.88 1.35 -2.97 | -0.04 0.01 -0.02 | 0.00 0.00 | -1.41 -1.40", "Hf2 | -0.32 -2.51 -1.49 | 0.02 0.05 -0.03 | 0.01 0.00 | 2.77 2.77", "Hf3 | -0.38 2.89 -1.57 | 0.01 -0.01 -0.01 | 0.02 0.00 | 2.75 2.76", "Hf4 | 2.25 2.43 0.69 | -0.01 0.00 -0.03 | 0.01 0.00 | 2.77 2.77", "Hf5 | 0.17 -0.14 -4.24 | 0.00 0.00 0.03 | 0.01 0.00 | 2.77 2.77"]}, "curves_in_HSE06": {"columns": "x | Q in u½Å | the cell's energy in eV above its own minimum, of Zr_Hf–N_i(+2) | of Zr_Hf–N_i(+1). Brackets mark a point that the curve leaves out, as one charge's electrons are changing their state there or before it, and a dash one that wasn't obtained.", "points": ["-1.09 | -3.82 | 2.607 | (4.207)", "-0.84 | -2.95 | 1.426 | (3.206)", "-0.60 | -2.11 | 0.650 | 2.597", "-0.33 | -1.17 | 0.175 | 2.213", "0.00 | 0.00 | 0.000 | 1.781", "0.25 | 0.88 | 0.079 | 1.285", "0.50 | 1.75 | 0.324 | 0.695", "0.75 | 2.63 | 0.789 | 0.202", "1.00 | 3.51 | 1.521 | 0.000", "1.22 | 4.26 | (2.322) | 0.178", "1.39 | 4.88 | (2.824) | 0.613", "1.58 | 5.55 | – | 1.406", "1.78 | 6.25 | – | 2.598"]}, "host_crystal": {"primitive_cell_Å": ["5.1136 0.0000 -0.0068", "0.0000 5.1816 0.0000", "-0.8647 0.0000 5.2237"], "supercell_matrix": [[-1, 2, -1], [1, 2, 1], [2, -1, -1]], "nearest_image_Å": 12.4, "means_over_directions_in_r²SCAN": {"optical_permittivity": 4.55, "static_permittivity": 17.6, "mean_longitudinal_optical_phonon_meV": 83}, "masses_of_one_band_and_valley_in_HSE06": {"electron": {"density_of_states": 1.6, "harmonic_mean": 1.3}, "hole": {"density_of_states": 3.1, "harmonic_mean": 2.7}}}, "notes_on_the_results": {"notes_with_values_in_HSE06_unless_they_name_another_method": ["This Zr_Hf–N_i(+1) lies 0.06 eV above the lowest that was found at that charge. The level between the two charges' lowest states is at 1.95 eV from the valence band's edge.", "In HSE06, DD-r²SCAN, HISS and r²SCAN the level stops moving along the line before it reaches the conduction band. An excited state, which an extended curve may follow, or other motions could still take it there, so this doesn't show that electrons are captured slowly."]}, "run_times": ["HSE06 relaxation and search for lower electronic states in our DFT code, 3 runs (145 atoms): 30 to 38 s each on one H100.", "HSE06 in our DFT code: both charges' relaxations, the points of both curves, and the searches for lower electronic states (145 atoms): 234 s on one H100.", "HSE06 relaxation of the perfect supercell, and band edges in the primitive cell, in our DFT code (144 atoms): 19 s on one H200.", "HSE06 electron–phonon couplings with the band edges in our DFT code (145 atoms): 150 s on one H100.", "DD-r²SCAN in our DFT code: both charges' relaxations, the points of both curves, and the searches for lower electronic states (145 atoms): 280 s on one H100.", "DD-r²SCAN relaxation of the perfect supercell, and band edges in the primitive cell, in our DFT code (144 atoms): 17 s on one H200.", "HISS in our DFT code: both charges' relaxations, the points of both curves, and the searches for lower electronic states (145 atoms): 336 s on one H100.", "HISS relaxation of the perfect supercell, and band edges in the primitive cell, in our DFT code (144 atoms): 49 s on one H200.", "r²SCAN in our DFT code: both charges' relaxations, the points of both curves, and the searches for lower electronic states (145 atoms): 1,193 s on 32 vCPUs (Intel Xeon 6975P-C).", "r²SCAN relaxation of the perfect supercell, and band edges in the primitive cell, in our DFT code (144 atoms): 20 s on 32 vCPUs (AMD EPYC)."]}